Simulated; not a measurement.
{"formula": "Y2Sc2O", "space_group": "P4/mmm", "property": "Bader charges", "method": {"name": "r²SCAN, with Bader's analysis of the density", "program": "our DFT code", "known_error": "In our tests on over 100 crystals, our DFT code's and VASP's mean charges of an element differed by 0.01 e in the median, and by about 0.3 e at most, in perchlorates, where our DFT code's match a calculation with all the electrons."}, "notes": ["Sites are numbered by element in the order of the structure's list, and are given only where an element's atoms differ by 0.05 e or more.", "A Bader charge is not an oxidation state: in a salt it's usually smaller, and in an alloy it also counts how the atoms share the space.", "Our own script averages the atoms' charges, and gives any maximum of the density on a bond between two like atoms of a non-metal or metalloid to those atoms.", "Electrons between the atoms, as in an electride, count as an atom's unless the density has a maximum there."], "values": {"mean_charges_e": {"Y": 0.86, "Sc": -0.08, "O": -1.56}, "charges_of_unlike_sites_e": {"Sc1": 0.23, "Sc2": -0.38}, "mean_basin_volumes_Å3": {"Y": 22.3, "Sc": 25.7, "O": 13.4}}, "structure": {"cell": {"a": 5.084, "c": 4.229}, "sites": [["Y", "2e", 0, 0.5, 0.5], ["Sc", "1a", 0, 0, 0], ["Sc", "1c", 0.5, 0.5, 0], ["O", "1b", 0, 0, 0.5]], "relaxed_in": "r²SCAN", "starting_structure": "a calculated one from the Alexandria database"}, "ground_state": {"method": "r²SCAN", "program": "our DFT code", "energy_above_hull_meV_per_atom": 82, "magnetic_order": "none"}, "run_times": {"this_property": ["Our DFT code, r²SCAN single point with Bader charges (5 atoms, 784 k-points): 15 s on 4 vCPUs (AMD EPYC)."]}}